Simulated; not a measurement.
{"property": "core-level binding energies and their shifts (XPS)", "surface": "α-cristobalite SiO₂(101) with 4.9 single silanols per nm²", "species": "TaCl5 (tantalum pentachloride), adsorbed whole. Its Ta is bonded to 1 O of the surface. It accepts 1 hydrogen bond.", "structure_from": "r²SCAN+rVV10 in our DFT code relaxed it, after a search with a learned potential. It's the lowest structure found in which the adsorbate stays whole, and its reactions, which may lead lower, weren't searched for. In that functional it lies at -1.16 eV from the clean slab and the free adsorbate.", "series": ["Core levels after adsorption of compounds of Ta on α-cristobalite SiO₂(101) with 4.9 single silanols per nm², changing the ligands", "Core levels after adsorption of the compounds MCl5 on α-cristobalite SiO₂(101) with 4.9 single silanols per nm², changing the central atom M", "Core levels after adsorption of TaCl5 on hydroxylated crystalline oxides, changing the oxide", "Core levels after adsorption of TaCl5 on hydroxylated SiO₂, changing its form and face", "Core levels after adsorption of TaCl5 on the metals, nitrides and oxides that meet in selective deposition, changing the surface", "Core levels after adsorption of TaCl5 on α-cristobalite SiO₂(101), changing how the surface is ended"], "slab": "The slab was cut from the bulk crystal, with two sheets of tetrahedra. Its lowest layers are held at the bulk's places, and their cut bonds are capped with H. Its top was annealed with the learned potential PET-MAD-S 1.6, and r²SCAN+rVV10 then chose among several forms. Here its cell has 64 O, 32 Si, 16 H, Ta and 5 Cl in all, on 1.63 nm², which makes 0.61 of the added species per nm².", "definition": "A binding energy is the energy that takes one electron out of that atom's core shell, with the other electrons relaxed and the nuclei held, as in the main line of an X-ray photoelectron spectrum (XPS). It counts from the clean face's vacuum level, with the substrate's own lines held where they are on the clean face, as spectra are aligned in practice. A measured spectrum counts from the sample's Fermi level, and so lies several eV lower, so it's the distances between the lines here, the substrate's included, that compare with one. A shift is this line less the other, so that a positive one is a higher binding energy. Its initial-state part is the change in the depth of the shell's Kohn–Sham level without a hole, and its final-state part is the rest, which is negative where the hole is better screened. Satellites, multiplets and vibrations are left out.", "method": "Plane-wave PAW DFT in VASP 6.6.1, in r²SCAN, HSE06 and PBEsol, all on that one structure, with a cutoff of 450 eV, real-space projectors, Gaussian smearing of 0.05 eV, the Γ point, and the Coulomb kernel cut off across the vacuum. The PAW files are O, Si_GW, H, Ta_pv and Cl_GW. Each energy is the difference of two self-consistent total energies, with and without the hole (ΔSCF). The hole is spherical and has no spin, and the rest of the core is frozen. The runs have no spin. The electron leaves the slab. Our own classical correction turns the thin slab, with a hole in every cell, into a thick solid with one hole. It treats the hole as a charge in a layered dielectric (after Komsa and Pasquarello, Phys. Rev. Lett. 110, 095505, 2013), whose permittivity is the slab's own answer to a field in r²SCAN. With a hole the bands' fillings are held, with few or no empty bands, so VASP's warnings of too few bands and of their order are expected. The energy is minimised until a step gains under 3 meV, or for at most 16 steps (twice, if those still gain over 30), in PBEsol from the ground state's orbitals, and then in each other functional from the last one's. That aims at the state which grows out of the ground state, though where the hole pulls an empty level down, electrons can drift into it. Charges are Bader's, from critic2, and count the hole's own. They're only a rough guide to a shift, since a hole makes its atom's basin swell, and the border between two atoms of one element moves easily. So a species' gain of Bader electrons overstates what the hole draws from the slab, most of all where its atom is bonded to the surface. A bond here is a distance within about 0.4 Å of the sum of two covalent radii.", "scale": "The calculation gives only differences, so each functional is made to match one measured line of each element, which no shift depends on: Ta 4f7/2 at 21.6 eV from the Fermi level in tantalum (as given by the X-Ray Data Booklet), with HSE06 made to match r²SCAN on TaCl5 gas instead; Cl 2p3/2 at 207.39 eV in HCl gas (as given by Beach, 1985); O 1s at 539.9 eV in H2O gas (as given by Ozaki et al., 2016); Si 2p3/2 at 107.1 eV in SiH4 gas (our estimate from the 107.3 eV that Ozaki et al., 2016 give for Si 2p, which we take for the doublet's centre). ", "known_errors": "Our lab check was on OH, water and small molecules on oxides, half of them on TiO₂. r²SCAN missed 14 measured shifts between two lines of one element in one sample by 0.30 eV on average, or 11% of their mean size (HSE06 by 0.31 eV and PBEsol by 0.29 eV), and by 1.1 at most, and had the right sign in 14 of the 14 of 0.2 eV or more. It missed 4 distances between lines of unlike elements by 0.34 eV on average, or 0.16% (HSE06 by 0.26 eV and PBEsol by 0.53 eV), and by 0.5 at most. That met our own marks. It had no case like this one, with such a species on this sort of substrate, so these values' errors may be larger. A transition metal's own line in a compound is less sure: r²SCAN missed 6 measured shifts of Ti, Cr, Fe and Co between gases by 0.45 eV on average, or 18% (HSE06 by 0.30 eV). The scale of Ta is set in a metallic crystal, and carries over to other materials less well. On such scales r²SCAN's binding energies of gases were off from measurements by -0.1 to +0.1 eV for Sn, -1.2 to -0.3 eV for Ti, -1.1 to -0.3 eV for Cr, +0.3 to +0.4 eV for Fe and +0.2 to +0.9 eV for Co (at most 0.3%), and no other element was tested. A distance between such a line and another element's has that error too, and shifts between like compounds should be surer. On the molecules by which we chose the PAW files, r²SCAN's shifts differed on average from those of all-electron PySCF, whose whole core relaxes, by 0.19 eV for Ta (6%; 3 molecules; 0.07 eV in the final-state part alone), 0.09 eV for Cl (3%; 7 molecules; 0.03 eV in the final-state part alone), 0.03 eV for O (2%; 8 molecules; 0.05 eV in the final-state part alone) and 0.18 eV for Si (7%; 6 molecules; 0.11 eV in the final-state part alone). In tests on a few insulators and semiconductors, a line moved by 0.03 eV on average and 0.16 at most with the holes twice as far apart, at the same coverage (21 holes, in PBEsol); by 0.03 eV on average and 0.10 at most with a thicker slab (9 holes, in PBEsol); by 0.01 eV on average and 0.08 at most with a finer k-mesh (15 holes, in PBEsol); by 0.03 eV on average and 0.13 at most with a cutoff of 600 eV and exact projectors (9 holes, in r²SCAN). Between our thin slabs of one compound, the distance of the substrate's own lines from each other varies by up to about 0.4 eV (0.7 in SrTiO₃). No shift of a surface species from a free molecule was checked against measurements, and such a one also has the error of the face's vacuum level. The lines are for this coverage, and include the field of the species in the other cells. In three PBEsol tests outside metals, a quarter of the coverage moved a line by 0.14 to 0.37 eV, or 14 to 27% of the species' change to the vacuum level. A line also depends on its structure: bonds 0.02 Å shorter moved one molecule's Hf 4f by 0.22 eV.", "substrate": {"about": "Its own lines are of a hole on one atom near the clean slab's middle, which is only 4 Å under its outermost atoms, moved by their initial-state shifts to the mean of that element's atoms there.", "binding_energy_eV": {"Si 2p3/2": {"r²SCAN": 108.64, "HSE06": 108.69, "PBEsol": 108.4}, "O 1s": {"r²SCAN": 537.97, "HSE06": 537.95, "PBEsol": 537.94}}, "electronic_permittivity_in_the_slab's_middle_in_r²SCAN": 2.2, "change_of_the_vacuum_level_from_the_clean_face's_in_r²SCAN_eV": 0.22}, "lines": [{"line": "Ta 4f7/2", "atom": "Ta1", "which_is": "Ta in TaCl5, bonded to 5 Cl, and to O of the surface", "atoms_like_it_with_itself": 1, "bond_lengths_ang": {"Cl": [2.25, 2.3, 2.32, 2.35, 2.36], "surface O": [2.27]}, "height_over_the_clean_face's_outermost_heavy_atom_ang": 1.9, "binding_energy_eV": {"r²SCAN": 33.04, "HSE06": 33.07, "PBEsol": 32.37}, "shifts": [{"from": "free TaCl5's Ta bonded to 5 Cl", "eV": {"r²SCAN": -0.81, "HSE06": -0.77, "PBEsol": -0.88}, "initial-state_part_in_r²SCAN_eV": -0.08, "final-state_part_in_r²SCAN_eV": -0.73}], "in_r²SCAN": {"bader_charge_without_and_with_the_hole_e": [2.56, 2.28], "species'_gain_of_bader_electrons_with_the_hole": 0.14, "correction_for_the_hole's_images_already_included_eV": 2.25}}, {"line": "Cl 2p3/2", "atom": "Cl2", "which_is": "Cl in TaCl5, bonded to Ta", "atoms_like_it_with_itself": 4, "bond_lengths_ang": {"Ta": [2.35]}, "height_over_the_clean_face's_outermost_heavy_atom_ang": 2.0, "binding_energy_eV": {"r²SCAN": 204.75, "HSE06": 204.78, "PBEsol": 204.73}, "shifts": [{"from": "free TaCl5's Cl bonded to Ta (the mean of 5 such atoms, at 205.97 eV in r²SCAN, which lie from 205.54 to 206.26)", "eV": {"r²SCAN": -1.22, "HSE06": -1.23, "PBEsol": -1.24}, "initial-state_part_in_r²SCAN_eV": -0.58, "final-state_part_in_r²SCAN_eV": -0.64}], "in_r²SCAN": {"bader_charge_without_and_with_the_hole_e": [-0.57, 0.08], "species'_gain_of_bader_electrons_with_the_hole": 0.09, "range_of_the_like_atoms'_initial-state_shifts_from_this_one_eV": [-0.01, 0.11], "correction_for_the_hole's_images_already_included_eV": 2.25}}, {"line": "Cl 2p3/2", "atom": "Cl3", "which_is": "Cl in TaCl5, bonded to Ta", "atoms_like_it_with_itself": 1, "bond_lengths_ang": {"Ta": [2.25]}, "height_over_the_clean_face's_outermost_heavy_atom_ang": 4.0, "binding_energy_eV": {"r²SCAN": 205.32, "HSE06": 205.37, "PBEsol": 205.26}, "shifts": [{"from": "free TaCl5's Cl bonded to Ta (the mean of 5 such atoms, at 205.97 eV in r²SCAN, which lie from 205.54 to 206.26)", "eV": {"r²SCAN": -0.64, "HSE06": -0.64, "PBEsol": -0.7}, "initial-state_part_in_r²SCAN_eV": 0.01, "final-state_part_in_r²SCAN_eV": -0.65}], "in_r²SCAN": {"bader_charge_without_and_with_the_hole_e": [-0.46, 0.14], "species'_gain_of_bader_electrons_with_the_hole": 0.11, "correction_for_the_hole's_images_already_included_eV": 2.34}}, {"line": "O 1s", "atom": "O4", "which_is": "surface O bonded to H and Si, and to Ta of the species", "atoms_like_it_with_itself": 1, "bond_lengths_ang": {"H": [0.99], "Si": [1.68], "species Ta": [2.27]}, "hydrogen_bonds": ["donated to O, 1.94 Å from the H"], "height_over_the_clean_face's_outermost_heavy_atom_ang": -0.2, "binding_energy_eV": {"r²SCAN": 539.2, "HSE06": 539.22, "PBEsol": 539.07}, "shifts": [{"from": "the substrate's own line", "eV": {"r²SCAN": 1.23, "HSE06": 1.27, "PBEsol": 1.13}, "initial-state_part_in_r²SCAN_eV": 1.41, "final-state_part_in_r²SCAN_eV": -0.18}], "in_r²SCAN": {"bader_charge_without_and_with_the_hole_e": [-1.49, -0.95], "correction_for_the_hole's_images_already_included_eV": 2.11}}], "agreement_of_the_functionals": {"shifts_whose_sign_they_agree_on": 4, "shifts_whose_sign_they_disagree_on": 0, "their_mean_span": "0.08 eV, or 9% of the shifts' mean size"}, "clean_face's_top_atoms'_binding_energies_in_r²SCAN_eV": ["O bonded to H and Si, 0.3 Å deep: 538.52", "O bonded to 2 Si, 1.3 Å deep: 538.13", "O bonded to 2 Si, 1.9 Å deep: 538.04", "O bonded to 2 Si, 2.9 Å deep: 537.98"], "structure": {"about": "In Å, with z along the outward normal. The atoms with lines are numbered, and the rest of the species and the slab's nearest atoms follow.", "cell_ang": [[12.857, 0.0, 0.0], [-2.052, 12.692, 0.0], [0.0, 0.0, 23.0]], "atoms": ["Ta1 0.00 0.00 0.00", "Cl2 2.00 -1.24 0.16", "Cl3 -0.60 -0.28 2.15", "O4 0.74 0.37 -2.11", "Cl -1.81 1.31 -0.62", "Cl -1.06 -1.85 -0.88", "Cl 1.26 1.97 0.34", "H 1.70 0.57 -2.02", "Si 0.34 -0.17 -3.65", "H 0.53 3.56 -1.29", "O 1.12 -1.56 -3.84", "O 0.89 0.96 -4.67", "H -2.38 3.68 -1.81", "O -1.23 -0.43 -3.84", "H 3.54 -2.83 -1.51", "O 3.62 0.83 -1.92", "H 4.04 0.00 -1.64", "O -0.02 -3.91 -3.22", "O -2.58 1.75 -3.81", "O -0.05 4.13 -1.80", "O -3.23 3.84 -2.25", "O 2.83 2.46 -3.67", "O 4.04 -2.50 -2.26", "Si 1.61 2.41 -4.74"]}, "run_times": ["the ground state of a slab in VASP, in PBEsol and then r²SCAN and then HSE06, with its answer to a field (118 atoms): 899 s on 16 vCPUs (Intel Xeon).", "a core hole of a slab in VASP, in PBEsol and then r²SCAN and then HSE06, 4 runs (118 atoms): 777 to 1,254 s each on 16 vCPUs (AMD EPYC)."]}